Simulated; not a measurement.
{"title": "On InF₃(01-12), one In atom takes 3 CF₃COO in exchange for the surface's halide", "sort": "ligand exchange", "process": "A model of a step in thermal atomic layer etching. Materials and reagents are varied systematically, so this pair needn't be a known or workable etch.", "surface": "InF₃(01-12). The reacting atom is one of the top In atoms, chosen for its low coordination. It starts with 6 F as neighbours, of which no F is terminal.", "notation": "Each energy is that of its equation's right side less the left, so it's negative where energy is released. What isn't in square brackets is a gas.", "series": [{"series": "On fluorides and fluorinated surfaces, a metal atom takes 3 CF₃COO in exchange for the surface's halide", "what_changes": "the surface", "here": "InF₃(01-12)"}, {"series": "On InF₃(01-12), one In atom takes 3 of an anionic ligand in exchange for the surface's halide", "what_changes": "the ligand", "here": "CF₃COO"}, {"series": "On InF₃(01-12), one In atom takes one CF₃COO after another", "what_changes": "their number", "here": 3}, {"series": "On fluorides and fluorinated surfaces, a metal atom takes as many CF₃COO as its valence", "what_changes": "the surface", "here": "InF₃(01-12)"}], "method": {"slab": "The slab was cut from the crystal, at r²SCAN+rVV10's lattice, as a stoichiometric and nonpolar one whose ending the learned potential PET-MAD chose. Both its sides were relaxed in r²SCAN+rVV10 before its lowest atoms were held. As it relaxed, the face rebuilt itself, so that its top octahedra share edges in pairs, and none has a terminal F. For this record DFT relaxed all but the 24 held atoms of the slab's 96 (In₂₄F₇₂), in a periodic cell of 11.46 by 11.74 Å at 61° (1.17 nm²) that is 30 Å high.", "dft": "Plane-wave PAW DFT in our DFT code, with a cutoff of 570 eV (around which the plane waves fade out), the Γ point alone, Gaussian smearing of 0.02 eV and a dipole correction. Each gas is one molecule in a box, at the same cutoff. Structures were converged on r²SCAN+rVV10's own forces, to 0.03 eV/Å unless a doubt says otherwise, by our optimiser, in which a learned potential only chooses the next point. Each energy is then a single point with a search for lower electronic states, magnetic ones included. The values in HSE06-D3(BJ), rev-vdW-DF2, RPBE and ωB97M-V are such single points on r²SCAN+rVV10's structures, and not those methods' own minima or saddles. RPBE has no dispersion term, so can put a state that dispersion binds, as it does a large adsorbed molecule, far too high.", "search": "Each changed surface was searched with the potential PET-MAD-S 1.6, learned from r²SCAN without spin, with D3(BJ) added, in 480 to 528 relaxations from random starts, short hot dynamics, ligands placed anew and hops of anions. Only forms in which every ligand is whole and bonded to the reacting atom, and no other metal atom has moved by over 1.6 Å, were counted. Those counts include a deeper search, from new starts and with more moves of anions, for the surface with 2 CF₃COO on its In atom and 2 F fewer, the surface with 3 CF₃COO on its In atom and 3 F fewer and the surface without its In atom and 3 F. The vacancy was also searched without the limit on moves, which found nothing over 0.1 eV below the given form. More starts were then made from these states' forms and their relatives' (with other ligands, or more or fewer, on this slab or a like one), and most were first relaxed and ranked with a second learned potential. Such a start led DFT to the given form of [the surface without its In atom and 3 F]. This record's counts and times leave out that ranking, and the starts that weren't kept. Molecules' shapes and spins were searched with the learned potential OrbMol-v2. DFT relaxed the lowest one or few of each, and its own lowest is given. A lower form may exist.", "crystal": "The bulk crystal is InF₃ in the space group R-3c, relaxed in r²SCAN+rVV10, with a 5×5×5 mesh of k-points."}, "known_errors": ["This sort missed our check against the temperatures at which chlorosilanes and TiCl₄ begin to etch fluoride powders, which tests only an order. Over 17 cases, the energy of an atom's whole removal from one flat face in r²SCAN+rVV10 put 28 of 38 like pairs (74%) in the measured order, where the mark was 75% and chance gives 50%. Those cases rest on seven slabs, and no other ligand or sort of surface was tested.", "A search with twice the effort and another seed led DFT to a form of one of the changed surfaces over 0.1 eV lower in 11 of 46 repeated cases (by up to 1.33 eV). Those repeats were made without any deeper search. On halides, slabs with 1.5 to 2.1 times the atoms changed 12 cases' energies by 0.076 eV on average (2.1% of their mean size), and by at most 0.22. VASP, on the same structures and where it found the same total moments, changed 26 cases' energies by 0.035 eV on average (1.3% of their mean size), and by at most 0.18. A finer k-mesh changed 24 cases' energies by 0.007 eV on average (0.2% of their mean size), and by at most 0.08.", "With two or more ligands on the atom, one search alone can miss a far lower form. ", "Molecules and crystals passed our check of the changes between like cases, against measured or tabulated enthalpies, which include the vibrations that these energies lack. r²SCAN+rVV10's mean errors, with their shares of the enthalpies' mean size, were 0.17 eV (5%) for 19 sublimations of halides, 0.10 eV (9%) for 13 gaseous dimers and adducts, 0.31 eV (33%) for 9 gas reactions that each exchange two to four F for Cl (half of it from InF₃ alone) and 0.33 eV (35%) for 4 reactions that form gaseous acetylacetonates. In the first two groups its values mostly lie above the enthalpies. On r²SCAN+rVV10's structures the four shares were 4, 8, 50 and 52% in HSE06-D3(BJ); 11, 10, 39 and 46% in rev-vdW-DF2; 43, 42, 41 and 53% in RPBE; 4, 5, 35 and 24% in ωB97M-V.", "Energies are electronic ones, extrapolated to no smearing, with no zero-point, thermal or entropy terms and no spin–orbit coupling. They hold for this slab and coverage, and the slab's size wasn't varied for this case.", "These are differences between minima. No barrier was calculated, nor any decomposition of the ligands, and each gas is the one written molecule, though some would condense or form larger ones."], "values": [{"quantity": "energy to take up the last ligand from its acid", "definition": "[the surface with 2 CF₃COO on its In atom and 2 F fewer] + CF₃COOH → [the surface with 3 CF₃COO on its In atom and 3 F fewer] + HF", "eV": {"r²SCAN+rVV10": 0.27, "HSE06-D3(BJ)": 0.56, "rev-vdW-DF2": 0.46, "RPBE": 1.5, "ωB97M-V": 0.26}, "agreement": "The 4 methods with dispersion agree on the sign, and span 0.30 eV, or 111% of r²SCAN+rVV10's value. RPBE, without dispersion, has the same sign as r²SCAN+rVV10."}, {"quantity": "energy for the atom to leave with its ligands", "definition": "[the surface with 3 CF₃COO on its In atom and 3 F fewer] → [the surface without its In atom and 3 F] + In(CF₃COO)₃", "eV": {"r²SCAN+rVV10": 3.98, "HSE06-D3(BJ)": 3.2, "rev-vdW-DF2": 2.79, "RPBE": -0.33, "ωB97M-V": 3.89}, "agreement": "The 4 methods with dispersion agree on the sign, and span 1.19 eV, or 30% of r²SCAN+rVV10's value. RPBE, without dispersion, has the opposite sign to r²SCAN+rVV10."}, {"quantity": "energy for the atom to leave as its plain halide", "definition": "[the starting surface] → [the surface without its In atom and 3 F] + InF₃", "eV": {"r²SCAN+rVV10": 4.86, "HSE06-D3(BJ)": 4.41, "rev-vdW-DF2": 3.85, "RPBE": 2.49, "ωB97M-V": 4.68}, "agreement": "The 4 methods with dispersion agree on the sign, and span 1.01 eV, or 21% of r²SCAN+rVV10's value. RPBE, without dispersion, has the same sign as r²SCAN+rVV10."}, {"quantity": "energy of the whole removal from this site", "definition": "[the starting surface] + 3 CF₃COOH → [the surface without its In atom and 3 F] + In(CF₃COO)₃ + 3 HF", "eV": {"r²SCAN+rVV10": 3.46, "HSE06-D3(BJ)": 3.14, "rev-vdW-DF2": 2.69, "RPBE": 1.76, "ωB97M-V": 3.38}, "agreement": "The 4 methods with dispersion agree on the sign, and span 0.77 eV, or 22% of r²SCAN+rVV10's value. RPBE, without dispersion, has the same sign as r²SCAN+rVV10."}, {"quantity": "energy of the whole removal from the bulk crystal", "definition": "[one In atom's share of the bulk crystal] + 3 CF₃COOH → In(CF₃COO)₃ + 3 HF", "eV": {"r²SCAN+rVV10": 2.27, "HSE06-D3(BJ)": 2.06, "rev-vdW-DF2": 1.78, "RPBE": 1.21, "ωB97M-V": 2.21}, "agreement": "The 4 methods with dispersion agree on the sign, and span 0.49 eV, or 22% of r²SCAN+rVV10's value. RPBE, without dispersion, has the same sign as r²SCAN+rVV10."}], "notes": ["In the search for the surface with 2 CF₃COO on its In atom and 2 F fewer, the learned potential met a form 0.85 eV below its own lowest, in which a ligand was no longer bonded to the reacting atom, and which DFT didn't calculate. That form was passed over, so the state may be metastable.", "In the search for the surface with 3 CF₃COO on its In atom and 3 F fewer, the learned potential met a form 1.03 eV below its own lowest, in which a ligand was no longer bonded to the reacting atom, and which DFT didn't calculate. That form was passed over, so the state may be metastable."], "states": {"about": "All of these are r²SCAN+rVV10's, unless a key names another method. An atom's number is its place in the cell, and a bonded neighbour is any atom within about 1.3 times the sum of the covalent radii. A slab's gap and edges are those of the whole thin slab at its k-points, surface states and underside included, so they aren't the material's own. Where a molecule has no bound empty level, its LUMO is a state of its box. The dipole is the whole cell's, and is positive where its positive end is on top. Numbers differ from state to state. Positions are those of the reacting atom, its ligands and their bonded neighbours, or of the atoms around a vacancy, with the vacuum along +z.", "each": [{"state": "the starting surface", "formula": "In₂₄F₇₂", "bonded_neighbours_Å": {"In22": "F41 2.08, F42 2.08, F74 2.09, F86 2.09, F88 2.10, F91 2.13"}, "bonds_that_tie_it_to_the_surface_Å": {"In22": [2.08, 2.08, 2.09, 2.09, 2.1, 2.13]}, "bader_charges_e": {"In22": 2.23}, "gap_eV": {"r²SCAN+rVV10": 4.75, "HSE06-D3(BJ)": 6.19}, "band_edges_from_the_vacuum_eV": {"r²SCAN+rVV10": {"highest_filled": -9.62, "lowest_empty": -4.87}, "HSE06-D3(BJ)": {"highest_filled": -10.73, "lowest_empty": -4.55}}, "dipole_e_Å": -0.01, "positions_Å": "In22 2.01 -0.08 14.93; F41 0.46 1.10 15.64; F42 1.37 0.62 13.08; F74 3.32 1.38 15.64; F86 3.42 -1.03 13.72; F88 0.45 -1.48 14.90; F91 3.22 -1.28 16.20"}, {"state": "the surface with 2 CF₃COO on its In atom and 2 F fewer", "formula": "In₂₄C₄O₄F₇₆", "other_starts_relaxed_by_dft_lie_higher_by_eV": [0.04, 0.06, 0.14], "bonded_neighbours_Å": {"In22": "F86 2.06, F42 2.07, F74 2.07, F41 2.07, O95 2.15, O102 2.16"}, "bonds_that_tie_it_to_the_surface_Å": {"In22": [2.06, 2.07, 2.07, 2.07]}, "ligands'_bonds_to_metal_atoms_Å": ["CF₃COO: O95–In22 2.15, O101–In24 2.14", "CF₃COO: O102–In20 2.59, O102–In22 2.16, O108–In20 2.20"], "rise_from_its_starting_place_Å": 0.05, "bader_charges_e": {"In22": 2.21, "O95": -1.24, "O101": -1.24, "O102": -1.26, "O108": -1.18, "sum over the ligands": -1.37}, "gap_eV": {"r²SCAN+rVV10": 3.89, "HSE06-D3(BJ)": 5.11}, "dipole_e_Å": -0.18}, {"state": "the surface with 3 CF₃COO on its In atom and 3 F fewer", "formula": "In₂₄C₆O₆F₇₈", "other_starts_relaxed_by_dft_lie_higher_by_eV": [0.07, 0.07, 0.25], "bonded_neighbours_Å": {"In22": "F86 2.04, F73 2.05, F41 2.07, O100 2.16, O107 2.17, O108 2.25"}, "bonds_that_tie_it_to_the_surface_Å": {"In22": [2.04, 2.05, 2.07]}, "ligands'_bonds_to_metal_atoms_Å": ["CF₃COO: O94–In24 2.14, O100–In22 2.16", "CF₃COO: O101–In20 2.15, O107–In22 2.17", "CF₃COO: O108–In21 2.24, O108–In22 2.25, O114–In23 2.30"], "rise_from_its_starting_place_Å": 0.03, "bader_charges_e": {"In22": 2.18, "O94": -1.23, "O100": -1.24, "O101": -1.18, "O107": -1.26, "O108": -1.24, "O114": -1.21, "sum over the ligands": -2.07}, "gap_eV": {"r²SCAN+rVV10": 3.98, "HSE06-D3(BJ)": 5.2}, "band_edges_from_the_vacuum_eV": {"r²SCAN+rVV10": {"highest_filled": -8.94, "lowest_empty": -4.96}, "HSE06-D3(BJ)": {"highest_filled": -9.86, "lowest_empty": -4.66}}, "dipole_e_Å": -0.11, "positions_Å": "In20 5.10 2.66 14.90; In21 -0.91 2.54 14.90; In22 1.74 -0.35 14.97; In23 -1.41 -2.57 15.02; In24 4.64 -2.64 14.83; F41 1.36 0.62 13.18; F73 3.51 -1.02 14.15; F86 0.51 -1.85 14.34; O94 4.42 -1.86 16.81; C95 3.31 -1.68 17.35; C96 3.24 -2.10 18.84; F97 4.33 -1.71 19.51; F98 2.16 -1.62 19.45; F99 3.18 -3.44 18.88; O100 2.25 -1.24 16.87; O101 4.22 2.67 16.86; C102 3.23 1.92 16.82; C103 2.55 1.74 18.19; F104 2.38 2.91 18.79; F105 3.35 0.97 18.95; F106 1.36 1.13 18.10; O107 2.84 1.34 15.77; O108 -0.09 0.65 15.80; C109 -0.70 -0.04 16.71; C110 -1.44 0.73 17.85; F111 -0.91 0.40 19.02; F112 -1.31 2.06 17.69; F113 -2.73 0.43 17.87; O114 -0.70 -1.26 16.78"}, {"state": "CF₃COOH", "formula": "C₂HO₂F₃", "bonded_neighbours_Å": {"H1": "O2 0.97"}, "bader_charges_e": {"H1": 0.61, "O8": -1.18}}, {"state": "HF", "formula": "HF", "bonded_neighbours_Å": {"H1": "F2 0.92"}, "bader_charges_e": {"H1": 0.72, "F2": -0.72}}, {"state": "the surface without its In atom and 3 F", "formula": "In₂₃F₆₉", "other_starts_relaxed_by_dft_lie_higher_by_eV": [0.22, 0.49, 0.71, 0.75], "bonded_neighbours_Å": {"F41": "In21 2.05, In8 2.10", "In21": "F40 1.93, F34 2.05, F41 2.05, F81 2.09, F69 2.09", "F40": "In21 1.93", "F84": "In9 2.07, In23 2.17", "F72": "In20 2.10, In17 2.14", "In23": "F59 2.07, F75 2.09, F68 2.10, F87 2.10, F74 2.15, F84 2.17", "F87": "In23 2.10, In9 2.14", "In9": "F84 2.07, F77 2.09, F82 2.10, F88 2.10, F43 2.10, F87 2.14"}, "gap_eV": {"r²SCAN+rVV10": 3.93, "HSE06-D3(BJ)": 5.39}, "dipole_e_Å": -0.36, "positions_Å": "In9 -5.19 -0.58 14.92; In21 -0.12 1.24 14.42; In23 -7.16 -3.26 14.96; F40 -0.06 1.31 16.34; F41 1.30 0.51 13.12; F72 3.00 3.24 15.85; F84 -6.94 -1.30 14.07; F87 -6.02 -2.05 16.24"}, {"state": "In(CF₃COO)₃", "formula": "InC₆O₆F₉", "bonded_neighbours_Å": {"In1": "O22 2.20, O9 2.20, O2 2.21, O8 2.21, O15 2.21, O16 2.21, C10 2.52, C3 2.52, C17 2.52"}, "bader_charges_e": {"In1": 1.97, "O2": -1.19, "O8": -1.19, "O9": -1.2, "O15": -1.19, "O16": -1.19, "O22": -1.19}, "homo_lumo_gap_eV": {"r²SCAN+rVV10": 5.79, "HSE06-D3(BJ)": 7.0}, "positions_Å": "In1 9.65 10.34 9.77; O2 8.18 11.52 10.92; C3 8.13 10.59 11.76; C4 7.22 10.78 12.99; F5 6.99 9.63 13.61; F6 7.83 11.61 13.84; F7 6.05 11.32 12.63; O8 8.80 9.53 11.65; O9 11.59 11.12 10.47; C10 11.61 11.90 9.48; C11 12.81 12.86 9.34; F12 13.95 12.17 9.43; F13 12.76 13.75 10.33; F14 12.78 13.50 8.18; O15 10.68 11.93 8.63; O16 8.36 9.46 8.20; C17 9.21 8.55 8.06; C18 8.97 7.43 7.02; F19 9.99 7.40 6.16; F20 7.84 7.63 6.35; F21 8.90 6.25 7.65; O22 10.27 8.49 8.74"}, {"state": "InF₃", "formula": "InF₃", "bonded_neighbours_Å": {"In1": "F4 1.92, F3 1.92, F2 1.92"}, "bader_charges_e": {"In1": 2.05, "F4": -0.68}}]}, "run_times": ["r²SCAN+rVV10 relaxation in our DFT code, with the learned potential PET-MAD choosing the steps, 19 runs (92 to 114 atoms): 27 to 234 s each on 16 vCPUs (AMD EPYC, AMD EPYC 9755, Intel Xeon).", "r²SCAN+rVV10 single point in our DFT code, with a search for lower electronic states, 19 runs (92 to 114 atoms): 34 to 222 s each on 16 vCPUs (AMD EPYC, AMD EPYC 9755, Intel Xeon, Intel Xeon Platinum 8488C).", "search for low forms with the learned potential PET-MAD and D3(BJ), 9 runs (92 to 114 atoms): 990 to 3,167 s each on 16 vCPUs (AMD EPYC, Intel Xeon).", "search for low forms with the learned potential PET-MAD and D3(BJ) (96 atoms): 1,426 s on 32 vCPUs (AMD EPYC).", "rev-vdW-DF2 single point in our DFT code, with a search for lower electronic states, 5 runs (92 to 114 atoms): 29 to 87 s each on 16 vCPUs (AMD EPYC, AMD EPYC 9755, Intel Xeon 6975P-C).", "RPBE single point in our DFT code, with a search for lower electronic states, 5 runs (92 to 114 atoms): 19 to 54 s each on 16 vCPUs (AMD EPYC, AMD EPYC 9755).", "HSE06-D3(BJ) single point in our DFT code, with a search for lower electronic states, 2 runs (92 to 96 atoms): 15 s each on one H200.", "ωB97M-V single point in our DFT code, with a search for lower electronic states, 2 runs (92 to 96 atoms): 20 to 52 s each on one H200.", "HSE06-D3(BJ) single point in our DFT code, with a search for lower electronic states, 3 runs (92 to 114 atoms): 12 to 20 s each on one H100.", "ωB97M-V single point in our DFT code, with a search for lower electronic states, 3 runs (92 to 114 atoms): 25 to 30 s each on one H100.", "search for a molecule's low forms with the learned potential OrbMol-v2, 4 runs (2 to 22 atoms): 16 to 70 s each on 8 vCPUs (AMD EPYC).", "r²SCAN+rVV10 relaxation of a molecule in our DFT code, with the learned potential OrbMol-v2 choosing the steps, 4 runs (2 to 22 atoms): 12 to 54 s each on 16 vCPUs (AMD EPYC).", "r²SCAN+rVV10 single point of a molecule in our DFT code, with a search for lower electronic states, 3 runs (2 to 8 atoms): 32 to 38 s each on 8 vCPUs (AMD EPYC).", "rev-vdW-DF2 single point of a molecule in our DFT code, with a search for lower electronic states, 3 runs (2 to 8 atoms): 18 to 27 s each on 8 vCPUs (AMD EPYC).", "RPBE single point of a molecule in our DFT code, with a search for lower electronic states, 3 runs (2 to 8 atoms): 9 to 14 s each on 8 vCPUs (AMD EPYC).", "HSE06-D3(BJ) single point of a molecule in our DFT code, with a search for lower electronic states, 2 runs (8 to 22 atoms): 15 to 17 s each on one H200.", "ωB97M-V single point of a molecule in our DFT code, with a search for lower electronic states, 2 runs (8 to 22 atoms): 19 to 26 s each on one H200.", "HSE06-D3(BJ) single point of a molecule in our DFT code, with a search for lower electronic states, 2 runs (2 to 4 atoms): 19 to 23 s each on 8 vCPUs (AMD EPYC).", "ωB97M-V single point of a molecule in our DFT code, with a search for lower electronic states, 2 runs (2 to 4 atoms): 58 to 66 s each on 8 vCPUs (AMD EPYC).", "r²SCAN+rVV10 single point of a molecule in our DFT code, with a search for lower electronic states (22 atoms): 109 s on 16 vCPUs (Intel Xeon).", "rev-vdW-DF2 single point of a molecule in our DFT code, with a search for lower electronic states (22 atoms): 38 s on 16 vCPUs (AMD EPYC).", "RPBE single point of a molecule in our DFT code, with a search for lower electronic states (22 atoms): 74 s on 16 vCPUs (Intel Xeon).", "r²SCAN+rVV10 single point of the bulk crystal in our DFT code, with a search for lower electronic states (8 atoms): 4 s on 16 vCPUs (AMD EPYC).", "rev-vdW-DF2 single point of the bulk crystal in our DFT code, with a search for lower electronic states (8 atoms): 5 s on 16 vCPUs (AMD EPYC).", "RPBE single point of the bulk crystal in our DFT code, with a search for lower electronic states (8 atoms): 4 s on 16 vCPUs (AMD EPYC).", "HSE06-D3(BJ) single point of the bulk crystal in our DFT code, with a search for lower electronic states (8 atoms): 83 s on 16 vCPUs (AMD EPYC).", "ωB97M-V single point of the bulk crystal in our DFT code, with a search for lower electronic states (8 atoms): 22 s on one H200."]}